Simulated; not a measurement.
{"formula": "SrBi2Nb2O9", "space_group": "Cmc2_1", "property": "the electronic and static permittivities, Born charges and optical vibrations at Γ", "method": {"name": "the dielectric response, starting from the crystal as relaxed in HSEsol", "program": "our DFT code", "run_in": "HSEsol", "by_quantity": ["birefringence: HSEsol, of the electrons alone, at long wavelengths; in size", "refractive index: HSEsol, of the electrons alone, at long wavelengths"], "in_general": "Perturbation theory gives the electronic permittivity and, except in most magnets, the Born charges. Where it can't take the ground state's functional, another stands in. Harmonic vibrations give the ions' part. Against measurements, r²SCAN's electronic permittivity was typically 5% off (HSE06's 2%), at worst 31% high or 66% low, and the top frequency 3%. Across 120 crystals, r²SCAN's static permittivity was typically 4% off below 20, and 21% above. Our DFT code gives the electrons' response and force constants. A repeat uses VASP. Our own scripts take slopes where runs give only forces or Berry phases, impose symmetry and sum rules, find the modes, and apply Gonze and Lee's formulas.", "caveats": ["Our DFT code calculated the response to a field and the vibrations at Γ by perturbation theory in HSEsol, for the relaxed crystal. The force constants come from a coarser k-mesh than usual, and are corrected by the change that r²SCAN shows between the two. The field's k-mesh was a little too coarse. So the response is corrected by two thirds of the change that r²SCAN shows from that mesh to a converged one, since HSE06's electronic permittivity changed by about that share in our tests.", "Those differ slightly, which adds to the error of any difference between the runs, and can by itself fail a check."]}, "values": {"electronic_permittivity": 5.14, "static_permittivity": 93.3, "refractive_index": 2.266, "birefringence": 0.02, "lowest_optical_vibration_at_Γ_in_cm⁻¹": 41, "highest_vibration_at_Γ_without_the_longitudinal_shift_in_cm⁻¹": 922, "highest_vibration_at_Γ_with_the_longitudinal_shift_in_cm⁻¹": 922}, "structure": {"cell": {"a": 24.762, "b": 5.509, "c": 5.526}, "sites": [["Sr", "4a", 0, 0.2504, 0], ["Bi", "8b", 0.1997, 0.2187, 0.0797], ["Nb", "8b", 0.0834, 0.2498, 0.4959], ["O", "4a", 0, 0.2967, 0.4661], ["O", "8b", 0.0673, 0.017, 0.7386], ["O", "8b", 0.0845, 0.4761, 0.2015], ["O", "8b", 0.1566, 0.1818, 0.4634], ["O", "8b", 0.2504, 0.4783, 0.285]], "relaxed_in": "HSEsol", "starting_structure": "a calculated one from the Materials Project"}, "notes_on_the_results": {"notes": ["Our DFT code calculated the response to a field and the vibrations at Γ by perturbation theory in HSEsol, for the relaxed crystal. The force constants come from a coarser k-mesh than usual, and are corrected by the change that r²SCAN shows between the two. The field's k-mesh was a little too coarse. So the response is corrected by two thirds of the change that r²SCAN shows from that mesh to a converged one, since HSE06's electronic permittivity changed by about that share in our tests. Uncorrected, its mean is 5.12.", "Electronic permittivity ε∞, with the ions held: 5.10 along a, 5.20 along b and 5.11 along c, with a mean of 5.14. Well below the gap and above the vibrations, the mean gives a refractive index of 2.266, and the birefringence is 0.020.", "Born charges in e, as means over directions, with their range over an element's sites: Sr +2.55, Bi +4.53, Nb +7.63, O −3.13 to −2.80.", "Static permittivity, with the ions free and the cell held: 174 along a, 54.6 along b and 50.8 along c, with a mean of 93.3. Of the 88.1 that the ions add to the mean, 48.8 comes from the vibration at 41 cm⁻¹ (kinetic energy 54% Bi and 32% O) and 9.06 from that at 207 cm⁻¹ (70% O and 23% Nb). The polar vibrations' mean frequency, weighted by what each adds and taken over inverse squares, is 51 cm⁻¹.", "Optical vibrations at Γ, without the longitudinal shift, run from 41 to 922 cm⁻¹, and number 81. The lowest one's kinetic energy is 54% Bi and 32% O, and the highest one's 99% O. With the field that a long polar wave brings, the highest frequency in any direction is 922 cm⁻¹."]}, "run_times": {"this_calculation": ["Our DFT code, HSEsol DFPT Γ-point phonons with their ground state (28 atoms, 15 k-points): 52 min on 32 vCPUs (AMD EPYC).", "Our DFT code, r²SCAN DFPT Γ-point phonons with their ground state, 2 runs (28 atoms): 1.7 min (15 k-points) and 5.1 min (48 k-points) on 16 vCPUs (Intel Xeon).", "Our DFT code, HSEsol single point (28 atoms, 20 k-points): 88 s on 16 vCPUs (AMD EPYC).", "Our DFT code, HSEsol DFPT permittivity and Born charges with their ground state (28 atoms, 20 k-points): 9.4 min on 32 vCPUs (AMD EPYC).", "Our DFT code, r²SCAN DFPT permittivity and Born charges with their ground state (28 atoms, 20 k-points): 90 s on 16 vCPUs (AMD EPYC).", "Our DFT code, r²SCAN DFPT permittivity and Born charges with their ground state (28 atoms, 48 k-points, further k-points of its own for the field's response): 30 s on 16 vCPUs (AMD EPYC).", "Together these used 35 vCPU-hours."]}}